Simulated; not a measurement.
{"formula": "Co2AlB2", "space_group": "P4/mbm", "property": "orbital make-up of the electronic states", "method": {"name": "r²SCAN, with Löwdin's projections of the states", "program": "our DFT code", "known_error": "In our tests on 61 crystals, our DFT code and VASP agreed within 0.05 eV on a centre and 1 point on a share nine times in ten, but another choice of orbitals often changes a share by 10 to 60% of itself, and typically moves a centre by 0.1 eV, or by 0.3 for an early metal's d and 0.7 for a metal's p."}, "notes": ["Our DFT code projects the states on free atoms' orbitals, made orthogonal by Löwdin's method, and our own script averages over energy, so counts and shares are approximate.", "A shell's centre is the mean energy of the middle 80% of its filled states, over all its element's atoms, and its marks are the means around their 10% and 90% points. Its count includes its share of the bonds, so a formally empty shell has one too.", "Energies are from the Fermi level, and states are counted down to −12 eV, or −17 for Al 3p and B 2p. A shell may have gaps between its marks, so its centre is a mean and needn't be a level. Weight in a distant band can pull a mark far out, and the centre too.", "Densities of states are of both spins, and are converged to about 5%, except beside narrow peaks and in dips. Those at the Fermi level are averaged over about 0.1 eV, so beside a steep edge they take in its tail.", "The rest of the states lies in shells that aren't named, such as most elements' outer s, or in no orbital, as between the atoms. Most metals' empty p shells aren't projected on, so their neighbours' counts and shares take in part of that weight.", "The remaining notes are on the crystal's structure and ground state.", "r²SCAN puts the magnetic metals Cr, Fe and Co too low in energy beside many of their compounds, so one that has been made can seem unstable, most of all where that element is among its competing phases.", "r²SCAN can give a metal moments that are too large, or that the real one lacks, and can choose the wrong order."], "caution": "The crystal's structure or ground state is in some doubt; see the notes after the results.", "structure": {"cell": {"a": 5.719, "c": 2.63}, "sites": [["Co", "4g", 0.178, 0.678, 0], ["Al", "2b", 0, 0, 0.5], ["B", "4h", 0.3892, 0.8892, 0.5]], "relaxed_in": "r²SCAN", "starting_structure": "a calculated one from the Alexandria database"}, "values": {"filled_shells": {"Co 3d": {"electrons_per_atom": 7.9, "centre_eV": -2.79, "lower_mark_eV": -5.6, "upper_mark_eV": -0.9}, "Al 3p": {"electrons_per_atom": 2.1, "centre_eV": -6.17, "lower_mark_eV": -11.5, "upper_mark_eV": -2.1}, "B 2p": {"electrons_per_atom": 2.7, "centre_eV": -5.78, "lower_mark_eV": -10.1, "upper_mark_eV": -2.1}}, "states_at_the_fermi_level_per_eV_per_atom": 0.33, "mean_states_per_eV_per_atom_in_ranges_from_the_fermi_level": {"−1.5 to 0 eV": 0.55, "−0.3 to 0 eV": 0.32, "0 to 0.3 eV": 0.43, "0 to 1.5 eV": 0.32}, "shares_at_the_fermi_level_percent": {"Co 3d": 72, "B 2p": 16, "Al 3p": 6, "the rest": 6}, "states_at_the_fermi_level_per_eV_per_atom_of_its_element": {"Co 3d": 0.59, "Al 3p": 0.093, "B 2p": 0.13}}, "ground_state": {"method": "r²SCAN", "program": "our DFT code", "energy_above_hull_meV_per_atom": 89, "magnetic_order": "antiferromagnetic", "kind_of_order_is_decided_in_this_method": false}, "notes_on_the_results": {"notes": ["Within 1.5 eV of the Fermi level the density of states, per eV and atom and averaged over about 0.1 eV, is highest (1.02) at the lower end of that range. Within 1.5 eV of the Fermi level it is lowest (0.16) at the upper end of that range.", "The remaining notes are on the crystal's structure and ground state.", "Another structure of this formula, one built by analogy with a form of Fe₂AlB₂, in space group Cmmm, lies 21 meV per atom below the crystal.", "The magnetic order is undecided, since the lowest states are too close to rank with confidence.", "In its magnetic order, a distortion strains the crystal by up to 0.2% and shifts atoms by up to 0.02 Å, which is averaged out in the structure that is given."]}, "run_times": {"this_property": ["Our DFT code, r²SCAN single point with density of states (20 atoms, 325 k-points, 1,600-point k-mesh for the density of states, spin-polarised): 44 s on 16 vCPUs (AMD EPYC)."]}}